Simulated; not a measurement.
{"formula": "YWB4", "space_group": "Pbam", "property": "dielectric response", "method": {"name": "r²SCAN perturbation theory, at 0 K", "program": "dft", "known_error": "In our tests against measurements, in r²SCAN, electronic permittivities over 5, in transition metals' compounds, were typically 16% too high (12 crystals), and static ones from 20 to 40 were 16% off (20, mostly measured at room temperature)."}, "notes": ["The indices and the reflectance, at normal incidence, hold well below the gap and above the vibrations, and the polarisability is by Clausius and Mossotti's relation. A single permittivity is a mean over directions, and the single index and the reflectance follow from the mean electronic permittivity. The principal indices are listed lowest first, and the birefringence is their spread.", "Tensors have x along a and y in the plane of a and b, and a Born tensor is that of the atom at its site's listed position, with a row for each direction of the field. An element's sites are numbered in the structure's order.", "The listed frequencies are harmonic, at Γ and transverse, with each degenerate set given once. Stability away from Γ wasn't calculated.", "The values leave out spin–orbit coupling.", "The remaining notes are on the crystal's structure and ground state.", "In an intermetallic compound, boride, carbide or silicide of a transition metal, the gap in r²SCAN can be too wide as well as too narrow."], "caution": "Some of these results are doubtful; see the notes after them.", "structure": {"cell": {"a": 6.03, "b": 11.653, "c": 3.62}, "sites": [["Y", "4g", 0.1272, 0.1494, 0], ["W", "4g", 0.1297, 0.4161, 0], ["B", "4h", 0.024, 0.693, 0.5], ["B", "4h", 0.1136, 0.5472, 0.5], ["B", "4h", 0.1341, 0.9681, 0.5], ["B", "4h", 0.214, 0.8139, 0.5]], "relaxed_in": "r²SCAN", "starting_structure": "a calculated one from the Materials Project"}, "values": {"static_permittivity": 35.0, "electronic_permittivity": 29.1, "ionic_permittivity": 5.83, "refractive_index": 5.4, "principal_refractive_indices": [5.185, 5.336, 5.664], "birefringence": 0.479, "reflectance_below_the_gap": 0.473, "electronic_polarisability_Å3_per_formula_unit": 13.7, "static_permittivity_tensor": [[39.5, 0, 0], [0, 32.3, 0], [0, 0, 33.1]], "electronic_permittivity_tensor": [[32.1, 0, 0], [0, 26.9, 0], [0, 0, 28.5]], "born_charges_e": [{"site": "Y", "mean": 4.0, "tensor": [[4.95, -0.56, 0], [0.35, 3.83, 0], [0, 0, 3.21]]}, {"site": "W", "mean": -3.59, "tensor": [[-4.24, -1.44, 0], [-1.3, -3.66, 0], [0, 0, -2.87]]}, {"site": "B1", "mean": 0.08, "tensor": [[0.01, 0.72, 0], [-0.12, -0.32, 0], [0, 0, 0.55]]}, {"site": "B2", "mean": -0.16, "tensor": [[-0.73, 0.1, 0], [0.75, -0.32, 0], [0, 0, 0.56]]}, {"site": "B3", "mean": 0.07, "tensor": [[0.19, -0.13, 0], [-0.58, -0.08, 0], [0, 0, 0.11]]}, {"site": "B4", "mean": -0.4, "tensor": [[-0.18, -0.14, 0], [-0.52, 0.55, 0], [0, 0, -1.57]]}], "infrared_active_frequencies_cm-1": [109, 151, 177, 184, 188, 215, 219, 369, 379, 421, 435, 443, 481, 481, 544, 560, 567, 601, 619, 620, 637, 690, 704, 771, 783, 834, 837], "permittivity_that_each_adds": [0.02, 0.02, 0.94, 1.3, 1.16, 1.42, 0.48, 0.03, 0.0, 0.0, 0.02, 0.12, 0.02, 0.0, 0.02, 0.19, 0.01, 0.0, 0.01, 0.02, 0.01, 0.01, 0.0, 0.03, 0.01, 0.0, 0.0], "other_optical_frequencies_cm-1": [109, 148, 149, 178, 183, 184, 187, 188, 190, 194, 202, 214, 256, 258, 380, 419, 458, 464, 483, 520, 534, 537, 542, 554, 570, 584, 589, 605, 616, 620, 622, 623, 646, 701, 769, 782, 807, 808, 837, 851, 867, 876], "highest_polar_longitudinal_frequency_cm-1": 837}, "ground_state": {"method": "r²SCAN", "program": "dft", "energy_above_hull_meV_per_atom": 0, "magnetic_order": "none"}, "notes_on_the_results": {"notes": ["The k-mesh may be coarse for the vibrations. It wasn't refined further, since a small error in their forces would change the static permittivity by under 4%.", "The least direct gap is only 0.43 eV in r²SCAN, whose gaps are usually too narrow, so the electronic permittivity and the figures that grow with it may be too large. In our tests r²SCAN's ε∞ was 7% above measurement in GaAs, but 29% in Cu₂O, whose band edge has d states.", "Of the 5.83 that the ions add to the mean permittivity, 1.42 comes from the vibration at 215 cm⁻¹ (kinetic energy 77% Y and 22% W), 1.30 from that at 184 cm⁻¹ (67% Y and 33% W) and 1.16 from that at 188 cm⁻¹ (69% Y and 30% W). The lowest vibration that adds 0.1 or more is at 177 cm⁻¹ (87% Y and 13% W), and adds 0.94. The polar vibrations' mean frequency, weighted by what each adds and taken over inverse squares, is 201 cm⁻¹.", "The lowest optical vibration's kinetic energy is 69% W and 25% Y, and the highest one's 100% B.", "With so narrow a gap the electronic permittivity can be far off.", "The structure's symmetry forbids piezoelectricity."]}, "run_times": {"this_property": ["r²SCAN DFPT Γ-point phonons, permittivity and Born charges with their ground state (24 atoms, 162 k-points, 750-point k-mesh for the density and further k-points of its own for the field's response): 3.1 min on 16 vCPUs (AMD EPYC)."]}}